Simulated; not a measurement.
{"formula": "La6RuZn2", "space_group": "Amm2", "property": "plasma frequency and Fermi velocity", "method": {"name": "r²SCAN", "program": "The DFT code and BoltzTraP2 26.3.1", "known_error": "In our tests on 28 metals, its plasma frequencies missed the measured ones by 13% in the median and were mostly too high, most of all in the magnets Fe and FeSn, at 1.7 and 2.6 times the measured."}, "notes": ["BoltzTraP2 interpolated the bands from 2424 irreducible k-points. The sums over the Fermi surface are at 300 K, without spin–orbit coupling. The plasma frequency is Drude's, unscreened. All electrons are taken to have one mean free path λ, which isn't calculated. Correlations that make electrons heavier are left out."], "values": {"plasma_frequency_eV": 1.97, "rms_fermi_velocity_1e5_m_per_s": 2.02, "resistivity_times_mean_free_path_1e-16_ohm_m2": 28.1, "lowest_plasma_frequency_eV": 1.39, "highest_plasma_frequency_eV": 2.57, "resistivity_times_mean_free_path_along_best_axis_1e-16_ohm_m2": 17.7, "resistivity_times_mean_free_path_along_worst_axis_1e-16_ohm_m2": 48.7}, "structure": {"cell": {"a": 3.967, "b": 15.358, "c": 8.608}, "sites": [["La", "2a", 0, 0, 0], ["La", "2b", 0.5, 0, 0.3459], ["La", "4d", 0, 0.2016, 0.3702], ["La", "4e", 0.5, 0.1223, 0.6942], ["Ru", "2a", 0, 0, 0.6336], ["Zn", "4e", 0.5, 0.1652, 0.0758]], "relaxed_in": "r²SCAN", "starting_structure": "a calculated one from the Alexandria database"}, "ground_state": {"method": "r²SCAN", "program": "dft", "energy_above_hull_meV_per_atom": 54, "magnetic_order": "none"}, "notes_on_the_results": {"notes": ["The plasma frequency is 2.57 eV along a, 1.76 along c and 1.39 along b, with a root mean square of 1.97. On their own k-mesh, these sums have 1.06 states per eV and atom at the Fermi level.", "The resistivity times λ is 17.7 × 10⁻¹⁶ Ω m² along a, 33.9 along c and 48.7 along b, with a harmonic mean of 28.1."]}, "run_times": {"this_property": ["r²SCAN single point with band energies, 10 runs (9 atoms, 192 k-points): from 14 s (bands at 60 k-points) to 80 s (bands at 1,212 k-points) on 16 vCPUs, summing to 7.0 min.", "BoltzTraP2, band interpolation and Boltzmann transport, 5 runs (9 atoms, 8 bands): from 3 s (60 irreducible k-points) to 41 s (2,424 irreducible k-points) on 4 vCPUs (AMD EPYC), summing to 61 s.", "Together these used 1.9 vCPU-hours."]}}